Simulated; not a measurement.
{"formula": "SrSiO3", "space_group": "Pm-3m", "property": "band gap under pressure", "method": {"name": "r²SCAN, from cells of slightly less and more volume with the shape and atoms relaxed, at 0 K", "program": "dft", "known_error": "In our tests of r²SCAN on nine mostly stiff crystals without moments, the gap's dE/d ln V was on average 1.0 eV from the measured one and its dE/dP 7 meV per GPa, though a soft crystal's error per GPa can be many times that."}, "notes": ["The remaining notes are on the crystal's structure and ground state.", "The gap in r²SCAN is typically 20 to 30% too narrow, by our tests."], "caution": "The crystal's structure or ground state is in some doubt; see the notes after the results.", "structure": {"cell": {"a": 3.658}, "sites": [["Sr", "1a", 0, 0, 0], ["Si", "1b", 0.5, 0.5, 0.5], ["O", "3c", 0, 0.5, 0.5]], "relaxed_in": "r²SCAN", "starting_structure": "a calculated one from the Materials Project"}, "values": {"gap_slope_with_pressure_meV_per_GPa": 67.6, "gap_slope_with_log_volume_eV": -15.5, "least_direct_gap_slope_with_log_volume_eV": -15.3, "hydrostatic_bulk_modulus_GPa": 229}, "measured": ["Measured: bulk modulus 211 GPa (diamond-anvil cell P-V data)."], "ground_state": {"method": "r²SCAN", "program": "dft", "energy_above_hull_meV_per_atom": 278, "band_gap_eV": 3.77, "magnetic_order": "none"}, "notes_on_the_results": {"notes": ["With 2% less and more volume (steps of 0.02 in ln V), and the shape and atoms relaxed, the pressure changes by +4.78 and −4.38 GPa, which is a bulk modulus of 229 GPa.", "The r²SCAN gap changes by +313 meV when squeezed and by −307 meV when stretched, so dE/d ln V is −15.50 eV and dE/dP is 67.6 meV per GPa.", "The least direct gap changes by +308 meV when squeezed and by −303 meV when stretched, so its dE/d ln V is −15.28 eV and its dE/dP is 66.6 meV per GPa.", "The remaining notes are on the crystal's structure and ground state.", "The crystal lies 278 meV per atom above another structure of this formula, a measured one (COD 2006166) in space group C2/c."]}, "run_times": {"this_property": ["r²SCAN relaxation in a fixed cell, 3 runs (5 atoms, 686 k-points, 1 step): 4 to 5 s each on 4 vCPUs (AMD EPYC), summing to 14 s.", "r²SCAN single point with band energies, 3 runs (5 atoms, 256 k-points, bands at 36 k-points): 4 to 5 s each on 4 vCPUs (AMD EPYC), summing to 14 s.", "Together these used 1.9 vCPU-minutes."]}}